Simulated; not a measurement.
{"material": "amorphous Ti₀.₉Nb₀.₁O₁.₂₅N₀.₅₃ on GaN", "family": "amorphous insulators on GaN and silicon carbide", "design": {"channel": "GaN", "host": "Ti", "guest": "Nb", "share": 0.1, "nitrogen": 0.3}, "what": "one periodic stack of amorphous Ti₀.₉Nb₀.₁O₁.₂₅N₀.₅₃ and GaN(0001), with two interfaces", "formula": "Ga120Nb4Ti36H18N144O55", "method": "Quenched from the melt with the learned potential PET-MAD, and partly relaxed in r²SCAN with the channel's inner planes held. The barriers use this stack's line-up, HSE06 edges for the channel, and dielectric-dependent PBE0 edges for the vibrating glass. The channel is two mirrored halves, whose backs are capped with hydrogen and face each other across a gap.", "check_against_measurements": {"summary": "Barriers for holes were compared with 18 photoemission values from three groups, mostly of simple oxides on GaN. A change of insulator within one group's values was 0.63 eV off, against 1.03 eV for predicting no change, but among the metal oxides alone it was hardly better than predicting no change. Barriers for electrons failed the same check (1.6 eV off, no better than no change), and oxynitrides, the interface's own dipole and the other properties are unchecked.", "properties": {"barrier for holes": {"bar": "missed, with an error in a change of 0.63 eV, where 0.5 was allowed and predicting no change gives 1.03", "least_change_taken_as_resolved": "0.65 eV"}}, "failed": {"barrier for electrons": "an error in a change of 1.63 eV, against a bar of 0.50 and 1.60 for predicting no change"}}, "known_limit": "Against 12 measured cases on GaN and SiC, ten of this method's conduction edges were within about 0.8 eV, as often high as low. MgO's was about 3 eV too low, and that of an oxide of Al and Ti 1.5 eV too high. So a change in the barrier for electrons between insulators was no better than predicting none.", "caveats": ["By our own rule, a cell is partly crystallised if its cations' strongest Bragg peak is over half a perfect crystal's. Glassy ones have 0.15 to 0.4 of it, and some lie between.", "The hybrid's gaps of these glasses can miss those of real films by about 2 eV either way. Silica's is 9.9 eV against a measured 8.9 (Afanas'ev and Stesmans, 2000), and MgO's barriers on GaN are 2.3 eV for holes and 0.1 for electrons, against a measured 1.2 and 2.8 (Supardan and colleagues, 2019)."], "against_photoemission": "This very pair wasn't compared. In the check's TiO₂ on GaN, the insulator's conduction edge over the channel's valence edge is 0.53 eV above one group's measured value, and the barrier for holes is 0.34 eV above one group's measured value. Nitrogen moves the valence edge, and this design may miss by another amount.", "quench_ps": 13.8, "partly_crystallised": false, "strongest_bragg_peak_of_the_cations": 0.268, "barriers_ev": {"electrons": 0.864, "holes": -0.808}, "r2scan_gap_at_one_k_point_ev": 1.594, "largest_force_left_ev_angstrom": 0.046, "structure_from_learned_potential": {"lattice_angstrom": [[9.567, 5.524, 0.0], [-9.567, 5.524, 0.0], [0.0, 0.0, 46.188]], "sites_fractional": [["Ga", 0.0047, 0.5067, 0.6092], ["Ga", 0.1692, 0.8368, 0.5996], ["Ga", 0.9964, 0.0001, 0.6054], ["Ga", 0.1691, 0.3316, 0.6069], ["Ga", 0.34, 0.671, 0.6055], ["Ga", 0.3319, 0.1663, 0.6086], ["Ga", 0.4999, 0.5018, 0.6073], ["Ga", 0.667, 0.8369, 0.608], ["Ga", 0.5028, 0.0015, 0.6094], ["Ga", 0.666, 0.3306, 0.6057], ["Ga", 0.8308, 0.6648, 0.6059], ["Ga", 0.8343, 0.1676, 0.6069], ["N", 0.1692, 0.6687, 0.5932], ["N", 0.3366, 0.0032, 0.5934], ["N", 0.1671, 0.1646, 0.5926], ["N", 0.3339, 0.5004, 0.5935], ["N", 0.5012, 0.8377, 0.5926], ["N", 0.4976, 0.3328, 0.5937], ["N", 0.6658, 0.6684, 0.5934], ["N", 0.8328, 0.0012, 0.592], ["N", 0.6669, 0.1658, 0.5933], ["N", 0.8364, 0.498, 0.5934], ["N", 0.9993, 0.8325, 0.5931], ["N", 0.0046, 0.34, 0.5952], ["Ga", 0.1667, 0.6649, 0.5502], ["Ga", 0.3365, 0.0028, 0.5506], ["Ga", 0.1672, 0.1665, 0.5509], ["Ga", 0.3337, 0.4996, 0.551], ["Ga", 0.501, 0.8348, 0.5511], ["Ga", 0.4993, 0.3333, 0.5513], ["Ga", 0.6658, 0.6673, 0.5512], ["Ga", 0.8325, 0.9999, 0.5507], ["Ga", 0.6666, 0.166, 0.5512], ["Ga", 0.834, 0.4992, 0.5511], ["Ga", 0.9984, 0.8334, 0.55], ["Ga", 0.0005, 0.3342, 0.5518], ["N", 0.0, 0.5, 0.5374], ["N", 0.1667, 0.8333, 0.5374], ["N", 0.0, 0.0, 0.5374], ["N", 0.1667, 0.3333, 0.5374], ["N", 0.3333, 0.6667, 0.5374], ["N", 0.3333, 0.1667, 0.5374], ["N", 0.5, 0.5, 0.5374], ["N", 0.6667, 0.8333, 0.5374], ["N", 0.5, 0.0, 0.5374], ["N", 0.6667, 0.3333, 0.5374], ["N", 0.8333, 0.6667, 0.5374], ["N", 0.8333, 0.1667, 0.5374], ["Ga", 0.0, 0.5, 0.495], ["Ga", 0.1667, 0.8333, 0.495], ["Ga", 0.0, 0.0, 0.495], ["Ga", 0.1667, 0.3333, 0.495], ["Ga", 0.3333, 0.6667, 0.495], ["Ga", 0.3333, 0.1667, 0.495], ["Ga", 0.5, 0.5, 0.495], ["Ga", 0.6667, 0.8333, 0.495], ["Ga", 0.5, 0.0, 0.495], ["Ga", 0.6667, 0.3333, 0.495], ["Ga", 0.8333, 0.6667, 0.495], ["Ga", 0.8333, 0.1667, 0.495], ["N", 0.1667, 0.6667, 0.4811], ["N", 0.3333, 1.0, 0.4811], ["N", 0.1667, 0.1667, 0.4811], ["N", 0.3333, 0.5, 0.4811], ["N", 0.5, 0.8333, 0.4811], ["N", 0.5, 0.3333, 0.4811], ["N", 0.6667, 0.6667, 0.4811], ["N", 0.8333, 1.0, 0.4811], ["N", 0.6667, 0.1667, 0.4811], ["N", 0.8333, 0.5, 0.4811], ["N", 0.0, 0.8333, 0.4811], ["N", 1.0, 0.3333, 0.4811], ["Ga", 0.1667, 0.6667, 0.4388], ["Ga", 0.3333, 1.0, 0.4388], ["Ga", 0.1667, 0.1667, 0.4388], ["Ga", 0.3333, 0.5, 0.4388], ["Ga", 0.5, 0.8333, 0.4388], ["Ga", 0.5, 0.3333, 0.4388], ["Ga", 0.6667, 0.6667, 0.4388], ["Ga", 0.8333, 1.0, 0.4388], ["Ga", 0.6667, 0.1667, 0.4388], ["Ga", 0.8333, 0.5, 0.4388], ["Ga", 0.0, 0.8333, 0.4388], ["Ga", 1.0, 0.3333, 0.4388], ["N", 0.0, 0.5, 0.4249], ["N", 0.1667, 0.8333, 0.4249], ["N", 0.0, 0.0, 0.4249], ["N", 0.1667, 0.3333, 0.4249], ["N", 0.3333, 0.6667, 0.4249], ["N", 0.3333, 0.1667, 0.4249], ["N", 0.5, 0.5, 0.4249], ["N", 0.6667, 0.8333, 0.4249], ["N", 0.5, 0.0, 0.4249], ["N", 0.6667, 0.3333, 0.4249], ["N", 0.8333, 0.6667, 0.4249], ["N", 0.8333, 0.1667, 0.4249], ["Ga", 0.0, 0.5, 0.3825], ["Ga", 0.1667, 0.8333, 0.3825], ["Ga", 0.0, 0.0, 0.3825], ["Ga", 0.1667, 0.3333, 0.3825], ["Ga", 0.3333, 0.6667, 0.3825], ["Ga", 0.3333, 0.1667, 0.3825], ["Ga", 0.5, 0.5, 0.3825], ["Ga", 0.6667, 0.8333, 0.3825], ["Ga", 0.5, 0.0, 0.3825], ["Ga", 0.6667, 0.3333, 0.3825], ["Ga", 0.8333, 0.6667, 0.3825], ["Ga", 0.8333, 0.1667, 0.3825], ["N", 0.1667, 0.6667, 0.3687], ["N", 0.3333, 1.0, 0.3687], ["N", 0.1667, 0.1667, 0.3687], ["N", 0.3333, 0.5, 0.3687], ["N", 0.5, 0.8333, 0.3687], ["N", 0.5, 0.3333, 0.3687], ["N", 0.6667, 0.6667, 0.3687], ["N", 0.8333, 1.0, 0.3687], ["N", 0.6667, 0.1667, 0.3687], ["N", 0.8333, 0.5, 0.3687], ["N", 0.0, 0.8333, 0.3687], ["N", 1.0, 0.3333, 0.3687], ["H", 0.3333, 1.0, 0.3466], ["H", 0.1667, 0.1667, 0.3466], ["H", 0.3333, 0.5, 0.3466], ["H", 0.5, 0.8333, 0.3466], ["H", 0.6667, 0.6667, 0.3466], ["H", 0.6667, 0.1667, 0.3466], ["H", 0.8333, 0.5, 0.3466], ["H", 0.0, 0.8333, 0.3466], ["H", 1.0, 0.3333, 0.3466], ["Ga", 0.0024, 0.5066, 0.0002], ["Ga", 0.1659, 0.8421, 0.0003], ["Ga", 0.0, 0.0025, 0.0006], ["Ga", 0.1672, 0.3361, 0.9992], ["Ga", 0.3321, 0.6691, 0.9991], ["Ga", 0.33, 0.1705, 0.0006], ["Ga", 0.5087, 0.4992, 0.0009], ["Ga", 0.664, 0.8405, 0.0065], ["Ga", 0.4988, 0.0192, 0.9991], ["Ga", 0.655, 0.3299, 1.0], ["Ga", 0.8282, 0.6655, 0.9961], ["Ga", 0.8333, 0.176, 0.0004], ["N", 0.1688, 0.6749, 0.0136], ["N", 0.3307, 0.0052, 0.0149], ["N", 0.1626, 0.1689, 0.0143], ["N", 0.3392, 0.5025, 0.0125], ["N", 0.497, 0.8437, 0.0116], ["N", 0.4968, 0.3316, 0.0162], ["N", 0.669, 0.6764, 0.0139], ["N", 0.8331, 0.007, 0.0134], ["N", 0.6712, 0.1737, 0.0154], ["N", 0.8294, 0.5002, 0.0116], ["N", 0.9926, 0.8319, 0.0134], ["N", 0.0009, 0.3392, 0.014], ["Ga", 0.1668, 0.668, 0.0561], ["Ga", 0.333, 0.0008, 0.0566], ["Ga", 0.1668, 0.1674, 0.0563], ["Ga", 0.334, 0.4997, 0.0556], ["Ga", 0.4975, 0.8347, 0.0563], ["Ga", 0.4998, 0.3324, 0.0573], ["Ga", 0.6679, 0.6666, 0.0568], ["Ga", 0.8352, 0.0025, 0.0569], ["Ga", 0.6675, 0.1679, 0.0569], ["Ga", 0.8327, 0.5, 0.0552], ["Ga", 0.9987, 0.8325, 0.0558], ["Ga", 0.0003, 0.3343, 0.0562], ["N", 0.0, 0.5, 0.0701], ["N", 0.1667, 0.8333, 0.0701], ["N", 0.0, 0.0, 0.0701], ["N", 0.1667, 0.3333, 0.0701], ["N", 0.3333, 0.6667, 0.0701], ["N", 0.3333, 0.1667, 0.0701], ["N", 0.5, 0.5, 0.0701], ["N", 0.6667, 0.8333, 0.0701], ["N", 0.5, 0.0, 0.0701], ["N", 0.6667, 0.3333, 0.0701], ["N", 0.8333, 0.6667, 0.0701], ["N", 0.8333, 0.1667, 0.0701], ["Ga", 0.0, 0.5, 0.1125], ["Ga", 0.1667, 0.8333, 0.1125], ["Ga", 0.0, 0.0, 0.1125], ["Ga", 0.1667, 0.3333, 0.1125], ["Ga", 0.3333, 0.6667, 0.1125], ["Ga", 0.3333, 0.1667, 0.1125], ["Ga", 0.5, 0.5, 0.1125], ["Ga", 0.6667, 0.8333, 0.1125], ["Ga", 0.5, 0.0, 0.1125], ["Ga", 0.6667, 0.3333, 0.1125], ["Ga", 0.8333, 0.6667, 0.1125], ["Ga", 0.8333, 0.1667, 0.1125], ["N", 0.1667, 0.6667, 0.1263], ["N", 0.3333, 1.0, 0.1263], ["N", 0.1667, 0.1667, 0.1263], ["N", 0.3333, 0.5, 0.1263], ["N", 0.5, 0.8333, 0.1263], ["N", 0.5, 0.3333, 0.1263], ["N", 0.6667, 0.6667, 0.1263], ["N", 0.8333, 1.0, 0.1263], ["N", 0.6667, 0.1667, 0.1263], ["N", 0.8333, 0.5, 0.1263], ["N", 0.0, 0.8333, 0.1263], ["N", 1.0, 0.3333, 0.1263], ["Ga", 0.1667, 0.6667, 0.1687], ["Ga", 0.3333, 1.0, 0.1687], ["Ga", 0.1667, 0.1667, 0.1687], ["Ga", 0.3333, 0.5, 0.1687], ["Ga", 0.5, 0.8333, 0.1687], ["Ga", 0.5, 0.3333, 0.1687], ["Ga", 0.6667, 0.6667, 0.1687], ["Ga", 0.8333, 1.0, 0.1687], ["Ga", 0.6667, 0.1667, 0.1687], ["Ga", 0.8333, 0.5, 0.1687], ["Ga", 0.0, 0.8333, 0.1687], ["Ga", 1.0, 0.3333, 0.1687], ["N", 0.0, 0.5, 0.1825], ["N", 0.1667, 0.8333, 0.1825], ["N", 0.0, 0.0, 0.1825], ["N", 0.1667, 0.3333, 0.1825], ["N", 0.3333, 0.6667, 0.1825], ["N", 0.3333, 0.1667, 0.1825], ["N", 0.5, 0.5, 0.1825], ["N", 0.6667, 0.8333, 0.1825], ["N", 0.5, 0.0, 0.1825], ["N", 0.6667, 0.3333, 0.1825], ["N", 0.8333, 0.6667, 0.1825], ["N", 0.8333, 0.1667, 0.1825], ["Ga", 0.0, 0.5, 0.2249], ["Ga", 0.1667, 0.8333, 0.2249], ["Ga", 0.0, 0.0, 0.2249], ["Ga", 0.1667, 0.3333, 0.2249], ["Ga", 0.3333, 0.6667, 0.2249], ["Ga", 0.3333, 0.1667, 0.2249], ["Ga", 0.5, 0.5, 0.2249], ["Ga", 0.6667, 0.8333, 0.2249], ["Ga", 0.5, 0.0, 0.2249], ["Ga", 0.6667, 0.3333, 0.2249], ["Ga", 0.8333, 0.6667, 0.2249], ["Ga", 0.8333, 0.1667, 0.2249], ["N", 0.1667, 0.6667, 0.2388], ["N", 0.3333, 1.0, 0.2388], ["N", 0.1667, 0.1667, 0.2388], ["N", 0.3333, 0.5, 0.2388], ["N", 0.5, 0.8333, 0.2388], ["N", 0.5, 0.3333, 0.2388], ["N", 0.6667, 0.6667, 0.2388], ["N", 0.8333, 1.0, 0.2388], ["N", 0.6667, 0.1667, 0.2388], ["N", 0.8333, 0.5, 0.2388], ["N", 0.0, 0.8333, 0.2388], ["N", 1.0, 0.3333, 0.2388], ["H", 0.3333, 1.0, 0.2609], ["H", 0.1667, 0.1667, 0.2609], ["H", 0.3333, 0.5, 0.2609], ["H", 0.5, 0.8333, 0.2609], ["H", 0.6667, 0.6667, 0.2609], ["H", 0.6667, 0.1667, 0.2609], ["H", 0.8333, 0.5, 0.2609], ["H", 0.0, 0.8333, 0.2609], ["H", 1.0, 0.3333, 0.2609], ["O", 0.1967, 0.3082, 0.6458], ["N", 0.6653, 0.8657, 0.6475], ["O", 0.6273, 0.6797, 0.9192], ["Ti", 0.0389, 0.6048, 0.8142], ["O", 0.6842, 0.9846, 0.6945], ["Ti", 0.74, 0.22, 0.729], ["N", 0.0819, 0.5131, 0.9057], ["N", 0.286, 0.3469, 0.8021], ["Ti", 0.4256, 0.2027, 0.9328], ["O", 0.1021, 0.7729, 0.9121], ["O", 0.885, 0.7152, 0.9549], ["N", 0.4361, 0.1669, 0.8245], ["Ti", 0.991, 0.5898, 0.9267], ["O", 0.1023, 0.6527, 0.8503], ["Ti", 0.6556, 0.4762, 0.664], ["O", 0.1848, 0.598, 0.7921], ["Ti", 0.0357, 0.8785, 0.9388], ["O", 0.8222, 0.1652, 0.958], ["Ti", 0.1237, 0.113, 0.8881], ["O", 0.0831, 0.0913, 0.8498], ["Ti", 0.1437, 0.3408, 0.7773], ["O", 0.0496, 0.5685, 0.6499], ["N", 0.8071, 0.5146, 0.9143], ["O", 0.51, 0.7396, 0.7683], ["O", 0.9871, 0.0047, 0.645], ["N", 0.6456, 0.8919, 0.8711], ["O", 0.62, 0.4001, 0.8599], ["Ti", 0.3782, 0.4273, 0.6835], ["N", 0.6839, 0.5872, 0.7568], ["O", 0.5841, 0.9178, 0.9313], ["N", 0.531, 0.3898, 0.9149], ["N", 0.4945, 0.0126, 0.6502], ["O", 0.3489, 0.6752, 0.6454], ["O", 0.327, 0.9274, 0.8611], ["Ti", 0.4484, 0.9899, 0.8295], ["Ti", 0.6789, 0.36, 0.8935], ["Ti", 0.9887, 0.1717, 0.9426], ["O", 0.8093, 0.3184, 0.8737], ["O", 0.4998, 0.6197, 0.8667], ["O", 0.8653, 0.8915, 0.7669], ["Ti", 0.2222, 0.6204, 0.6744], ["O", 0.9937, 0.0163, 0.9597], ["Ti", 0.2208, 0.766, 0.8805], ["N", 0.0186, 0.208, 0.9026], ["O", 0.133, 0.9246, 0.7371], ["O", 0.6592, 0.6771, 0.8142], ["Ti", 0.7726, 0.4887, 0.7724], ["Ti", 0.5343, 0.8843, 0.6704], ["O", 0.3492, 0.2365, 0.9635], ["Ti", 0.0877, 0.2951, 0.7154], ["Ti", 0.2243, 0.8571, 0.7119], ["Ti", 0.0221, 0.0531, 0.7783], ["O", 0.7832, 0.54, 0.6965], ["N", 0.6535, 0.1305, 0.8253], ["Ti", 0.1685, 0.275, 0.8364], ["Nb", 0.9913, 0.3488, 0.8801], ["O", 0.7142, 0.9232, 0.8072], ["N", 0.9882, 0.1873, 0.7983], ["Ti", 0.6796, 0.5638, 0.9334], ["Ti", 0.3707, 0.7602, 0.7866], ["O", 0.4897, 0.5349, 0.7106], ["Ti", 0.1484, 0.1475, 0.6647], ["Ti", 0.1165, 0.5925, 0.746], ["O", 0.6413, 0.3234, 0.6459], ["Ti", 0.5716, 0.4268, 0.7302], ["Ti", 0.5886, 0.7806, 0.8395], ["Ti", 0.2042, 0.5027, 0.9374], ["N", 0.705, 0.3629, 0.7427], ["O", 0.7302, 0.1235, 0.7628], ["O", 0.8446, 0.1689, 0.6462], ["O", 0.3303, 0.4865, 0.9145], ["N", 0.1283, 0.3309, 0.959], ["O", 0.9639, 0.5776, 0.7622], ["O", 0.5078, 0.4988, 0.6484], ["N", 0.1547, 0.4444, 0.7445], ["O", 0.0274, 0.5326, 0.9608], ["O", 0.3562, 0.7433, 0.8947], ["Nb", 0.6309, 0.2963, 0.8276], ["N", 0.2483, 0.2507, 0.7003], ["O", 0.3646, 0.9355, 0.7922], ["O", 0.3187, 0.6452, 0.9599], ["O", 0.5153, 0.3435, 0.6901], ["O", 0.9148, 0.2907, 0.7142], ["O", 0.6088, 0.1676, 0.7002], ["O", 0.5836, 0.1781, 0.9096], ["O", 0.2258, 0.4718, 0.6889], ["O", 0.2898, 0.3151, 0.8687], ["O", 0.277, 0.12, 0.9089], ["O", 0.0643, 0.7745, 0.8018], ["Ti", 0.8268, 0.0273, 0.6673], ["O", 0.175, 0.909, 0.9629], ["Ti", 0.5454, 0.7843, 0.9005], ["Ti", 0.7749, 0.1014, 0.7998], ["N", 0.5322, 0.1282, 0.9643], ["O", 0.3465, 0.793, 0.6918], ["O", 0.0042, 0.9484, 0.905], ["O", 0.5964, 0.3788, 0.7948], ["N", 0.4416, 0.8027, 0.8235], ["Ti", 0.6387, 0.0951, 0.938], ["Nb", 0.9513, 0.6456, 0.6753], ["Nb", 0.6803, 0.7405, 0.7772], ["O", 0.9937, 0.1196, 0.6908], ["O", 0.3361, 0.0472, 0.7035], ["O", 0.8503, 0.464, 0.8115], ["N", 0.2091, 0.0724, 0.7815], ["N", 0.8278, 0.632, 0.6455], ["N", 0.0818, 0.3768, 0.8453], ["Ti", 0.4823, 0.1464, 0.6739], ["O", 0.0802, 0.8314, 0.6812], ["N", 0.1016, 0.1874, 0.7483], ["Ti", 0.1891, 0.8903, 0.7751], ["O", 0.3115, 0.1399, 0.6487], ["Ti", 0.4332, 0.4607, 0.8883], ["Ti", 0.2516, 0.1403, 0.7338], ["Ti", 0.3829, 0.2509, 0.7923], ["N", 0.4167, 0.2806, 0.7497], ["N", 0.2562, 0.7855, 0.7488], ["O", 0.0912, 0.6279, 0.7054], ["O", 0.6332, 0.5028, 0.9715]]}, "structure_after_r2scan": {"lattice_angstrom": [[9.567, 5.524, 0.0], [-9.567, 5.524, 0.0], [0.0, 0.0, 46.188]], "sites_fractional": [["Ga", 0.0034, 0.5027, 0.6095], ["Ga", 0.168, 0.8342, 0.6007], ["Ga", 0.9946, 0.9968, 0.6057], ["Ga", 0.1671, 0.3276, 0.6075], ["Ga", 0.3384, 0.6675, 0.6062], ["Ga", 0.33, 0.1627, 0.6086], ["Ga", 0.498, 0.4982, 0.6084], ["Ga", 0.6656, 0.8337, 0.6088], ["Ga", 0.501, 0.998, 0.6098], ["Ga", 0.6644, 0.3271, 0.6059], ["Ga", 0.8291, 0.6603, 0.6072], ["Ga", 0.833, 0.1645, 0.6075], ["N", 0.1681, 0.6661, 0.5935], ["N", 0.3352, 0.0003, 0.5933], ["N", 0.1654, 0.1615, 0.5926], ["N", 0.3325, 0.4968, 0.5938], ["N", 0.5, 0.8342, 0.5929], ["N", 0.4964, 0.3304, 0.5939], ["N", 0.6646, 0.6647, 0.594], ["N", 0.8311, 0.9985, 0.5922], ["N", 0.6658, 0.1626, 0.5934], ["N", 0.8353, 0.4946, 0.5935], ["N", 0.9973, 0.8286, 0.5935], ["N", 0.0032, 0.3364, 0.5951], ["Ga", 0.1667, 0.6648, 0.5507], ["Ga", 0.3361, 0.0023, 0.5509], ["Ga", 0.167, 0.1663, 0.5511], ["Ga", 0.3336, 0.4991, 0.5515], ["Ga", 0.5009, 0.8345, 0.5515], ["Ga", 0.4991, 0.3332, 0.5517], ["Ga", 0.6657, 0.6668, 0.5518], ["Ga", 0.8321, 0.9997, 0.551], ["Ga", 0.6665, 0.1655, 0.5515], ["Ga", 0.8339, 0.499, 0.5515], ["Ga", 0.9981, 0.8329, 0.5506], ["Ga", 0.0003, 0.3337, 0.5521], ["N", 0.0, 0.5, 0.5374], ["N", 0.1667, 0.8333, 0.5374], ["N", 0.0, 0.0, 0.5374], ["N", 0.1667, 0.3333, 0.5374], ["N", 0.3333, 0.6667, 0.5374], ["N", 0.3333, 0.1667, 0.5374], ["N", 0.5, 0.5, 0.5374], ["N", 0.6667, 0.8333, 0.5374], ["N", 0.5, 0.0, 0.5374], ["N", 0.6667, 0.3333, 0.5374], ["N", 0.8333, 0.6667, 0.5374], ["N", 0.8333, 0.1667, 0.5374], ["Ga", 0.0, 0.5, 0.495], ["Ga", 0.1667, 0.8333, 0.495], ["Ga", 0.0, 0.0, 0.495], ["Ga", 0.1667, 0.3333, 0.495], ["Ga", 0.3333, 0.6667, 0.495], ["Ga", 0.3333, 0.1667, 0.495], ["Ga", 0.5, 0.5, 0.495], ["Ga", 0.6667, 0.8333, 0.495], ["Ga", 0.5, 0.0, 0.495], ["Ga", 0.6667, 0.3333, 0.495], ["Ga", 0.8333, 0.6667, 0.495], ["Ga", 0.8333, 0.1667, 0.495], ["N", 0.1667, 0.6667, 0.4811], ["N", 0.3333, 1.0, 0.4811], ["N", 0.1667, 0.1667, 0.4811], ["N", 0.3333, 0.5, 0.4811], ["N", 0.5, 0.8333, 0.4811], ["N", 0.5, 0.3333, 0.4811], ["N", 0.6667, 0.6667, 0.4811], ["N", 0.8333, 1.0, 0.4811], ["N", 0.6667, 0.1667, 0.4811], ["N", 0.8333, 0.5, 0.4811], ["N", 0.0, 0.8333, 0.4811], ["N", 1.0, 0.3333, 0.4811], ["Ga", 0.1667, 0.6667, 0.4388], ["Ga", 0.3333, 1.0, 0.4388], ["Ga", 0.1667, 0.1667, 0.4388], ["Ga", 0.3333, 0.5, 0.4388], ["Ga", 0.5, 0.8333, 0.4388], ["Ga", 0.5, 0.3333, 0.4388], ["Ga", 0.6667, 0.6667, 0.4388], ["Ga", 0.8333, 1.0, 0.4388], ["Ga", 0.6667, 0.1667, 0.4388], ["Ga", 0.8333, 0.5, 0.4388], ["Ga", 0.0, 0.8333, 0.4388], ["Ga", 1.0, 0.3333, 0.4388], ["N", 0.0, 0.5, 0.4249], ["N", 0.1667, 0.8333, 0.4249], ["N", 0.0, 0.0, 0.4249], ["N", 0.1667, 0.3333, 0.4249], ["N", 0.3333, 0.6667, 0.4249], ["N", 0.3333, 0.1667, 0.4249], ["N", 0.5, 0.5, 0.4249], ["N", 0.6667, 0.8333, 0.4249], ["N", 0.5, 0.0, 0.4249], ["N", 0.6667, 0.3333, 0.4249], ["N", 0.8333, 0.6667, 0.4249], ["N", 0.8333, 0.1667, 0.4249], ["Ga", 0.0, 0.5, 0.3825], ["Ga", 0.1667, 0.8333, 0.3825], ["Ga", 0.0, 0.0, 0.3825], ["Ga", 0.1667, 0.3333, 0.3825], ["Ga", 0.3333, 0.6667, 0.3825], ["Ga", 0.3333, 0.1667, 0.3825], ["Ga", 0.5, 0.5, 0.3825], ["Ga", 0.6667, 0.8333, 0.3825], ["Ga", 0.5, 0.0, 0.3825], ["Ga", 0.6667, 0.3333, 0.3825], ["Ga", 0.8333, 0.6667, 0.3825], ["Ga", 0.8333, 0.1667, 0.3825], ["N", 0.1667, 0.6667, 0.3687], ["N", 0.3333, 1.0, 0.3687], ["N", 0.1667, 0.1667, 0.3687], ["N", 0.3333, 0.5, 0.3687], ["N", 0.5, 0.8333, 0.3687], ["N", 0.5, 0.3333, 0.3687], ["N", 0.6667, 0.6667, 0.3687], ["N", 0.8333, 1.0, 0.3687], ["N", 0.6667, 0.1667, 0.3687], ["N", 0.8333, 0.5, 0.3687], ["N", 0.0, 0.8333, 0.3687], ["N", 1.0, 0.3333, 0.3687], ["H", 0.3333, 1.0, 0.3466], ["H", 0.1667, 0.1667, 0.3466], ["H", 0.3333, 0.5, 0.3466], ["H", 0.5, 0.8333, 0.3466], ["H", 0.6667, 0.6667, 0.3466], ["H", 0.6667, 0.1667, 0.3466], ["H", 0.8333, 0.5, 0.3466], ["H", 0.0, 0.8333, 0.3466], ["H", 1.0, 0.3333, 0.3466], ["Ga", 0.0045, 0.5035, 0.001], ["Ga", 0.1683, 0.8379, 0.0005], ["Ga", 0.0019, 0.9991, 0.0003], ["Ga", 0.1665, 0.3314, 0.9995], ["Ga", 0.3331, 0.6639, 0.9985], ["Ga", 0.3315, 0.1659, 0.0013], ["Ga", 0.5089, 0.494, 0.0013], ["Ga", 0.6656, 0.8375, 0.005], ["Ga", 0.4962, 0.009, 0.9982], ["Ga", 0.6614, 0.3459, 0.0017], ["Ga", 0.8356, 0.667, 0.9965], ["Ga", 0.8318, 0.1729, 0.9989], ["N", 0.1718, 0.6715, 0.0139], ["N", 0.3329, 0.0015, 0.0152], ["N", 0.1643, 0.1654, 0.0145], ["N", 0.3394, 0.4984, 0.0129], ["N", 0.4982, 0.8379, 0.0123], ["N", 0.4941, 0.3282, 0.0176], ["N", 0.6705, 0.6727, 0.013], ["N", 0.8336, 0.0049, 0.0131], ["N", 0.6685, 0.1764, 0.0129], ["N", 0.8371, 0.505, 0.0135], ["N", 0.9967, 0.8318, 0.0141], ["N", 0.9995, 0.334, 0.0141], ["Ga", 0.1676, 0.6679, 0.0559], ["Ga", 0.3334, 0.0004, 0.0565], ["Ga", 0.1669, 0.1669, 0.0562], ["Ga", 0.3339, 0.4992, 0.0555], ["Ga", 0.4978, 0.834, 0.0559], ["Ga", 0.4989, 0.332, 0.0581], ["Ga", 0.668, 0.6666, 0.0563], ["Ga", 0.8351, 0.0022, 0.0563], ["Ga", 0.667, 0.1682, 0.0555], ["Ga", 0.8343, 0.5012, 0.0559], ["Ga", 0.9994, 0.8327, 0.0558], ["Ga", 0.9998, 0.3333, 0.056], ["N", 0.0, 0.5, 0.0701], ["N", 0.1667, 0.8333, 0.0701], ["N", 0.0, 0.0, 0.0701], ["N", 0.1667, 0.3333, 0.0701], ["N", 0.3333, 0.6667, 0.0701], ["N", 0.3333, 0.1667, 0.0701], ["N", 0.5, 0.5, 0.0701], ["N", 0.6667, 0.8333, 0.0701], ["N", 0.5, 0.0, 0.0701], ["N", 0.6667, 0.3333, 0.0701], ["N", 0.8333, 0.6667, 0.0701], ["N", 0.8333, 0.1667, 0.0701], ["Ga", 0.0, 0.5, 0.1125], ["Ga", 0.1667, 0.8333, 0.1125], ["Ga", 0.0, 0.0, 0.1125], ["Ga", 0.1667, 0.3333, 0.1125], ["Ga", 0.3333, 0.6667, 0.1125], ["Ga", 0.3333, 0.1667, 0.1125], ["Ga", 0.5, 0.5, 0.1125], ["Ga", 0.6667, 0.8333, 0.1125], ["Ga", 0.5, 0.0, 0.1125], ["Ga", 0.6667, 0.3333, 0.1125], ["Ga", 0.8333, 0.6667, 0.1125], ["Ga", 0.8333, 0.1667, 0.1125], ["N", 0.1667, 0.6667, 0.1263], ["N", 0.3333, 1.0, 0.1263], ["N", 0.1667, 0.1667, 0.1263], ["N", 0.3333, 0.5, 0.1263], ["N", 0.5, 0.8333, 0.1263], ["N", 0.5, 0.3333, 0.1263], ["N", 0.6667, 0.6667, 0.1263], ["N", 0.8333, 1.0, 0.1263], ["N", 0.6667, 0.1667, 0.1263], ["N", 0.8333, 0.5, 0.1263], ["N", 0.0, 0.8333, 0.1263], ["N", 1.0, 0.3333, 0.1263], ["Ga", 0.1667, 0.6667, 0.1687], ["Ga", 0.3333, 1.0, 0.1687], ["Ga", 0.1667, 0.1667, 0.1687], ["Ga", 0.3333, 0.5, 0.1687], ["Ga", 0.5, 0.8333, 0.1687], ["Ga", 0.5, 0.3333, 0.1687], ["Ga", 0.6667, 0.6667, 0.1687], ["Ga", 0.8333, 1.0, 0.1687], ["Ga", 0.6667, 0.1667, 0.1687], ["Ga", 0.8333, 0.5, 0.1687], ["Ga", 0.0, 0.8333, 0.1687], ["Ga", 1.0, 0.3333, 0.1687], ["N", 0.0, 0.5, 0.1825], ["N", 0.1667, 0.8333, 0.1825], ["N", 0.0, 0.0, 0.1825], ["N", 0.1667, 0.3333, 0.1825], ["N", 0.3333, 0.6667, 0.1825], ["N", 0.3333, 0.1667, 0.1825], ["N", 0.5, 0.5, 0.1825], ["N", 0.6667, 0.8333, 0.1825], ["N", 0.5, 0.0, 0.1825], ["N", 0.6667, 0.3333, 0.1825], ["N", 0.8333, 0.6667, 0.1825], ["N", 0.8333, 0.1667, 0.1825], ["Ga", 0.0, 0.5, 0.2249], ["Ga", 0.1667, 0.8333, 0.2249], ["Ga", 0.0, 0.0, 0.2249], ["Ga", 0.1667, 0.3333, 0.2249], ["Ga", 0.3333, 0.6667, 0.2249], ["Ga", 0.3333, 0.1667, 0.2249], ["Ga", 0.5, 0.5, 0.2249], ["Ga", 0.6667, 0.8333, 0.2249], ["Ga", 0.5, 0.0, 0.2249], ["Ga", 0.6667, 0.3333, 0.2249], ["Ga", 0.8333, 0.6667, 0.2249], ["Ga", 0.8333, 0.1667, 0.2249], ["N", 0.1667, 0.6667, 0.2388], ["N", 0.3333, 1.0, 0.2388], ["N", 0.1667, 0.1667, 0.2388], ["N", 0.3333, 0.5, 0.2388], ["N", 0.5, 0.8333, 0.2388], ["N", 0.5, 0.3333, 0.2388], ["N", 0.6667, 0.6667, 0.2388], ["N", 0.8333, 1.0, 0.2388], ["N", 0.6667, 0.1667, 0.2388], ["N", 0.8333, 0.5, 0.2388], ["N", 0.0, 0.8333, 0.2388], ["N", 1.0, 0.3333, 0.2388], ["H", 0.3333, 1.0, 0.2609], ["H", 0.1667, 0.1667, 0.2609], ["H", 0.3333, 0.5, 0.2609], ["H", 0.5, 0.8333, 0.2609], ["H", 0.6667, 0.6667, 0.2609], ["H", 0.6667, 0.1667, 0.2609], ["H", 0.8333, 0.5, 0.2609], ["H", 0.0, 0.8333, 0.2609], ["H", 1.0, 0.3333, 0.2609], ["O", 0.1846, 0.2974, 0.6462], ["N", 0.6625, 0.8577, 0.6483], ["O", 0.6291, 0.6309, 0.9151], ["Ti", 0.0377, 0.584, 0.8152], ["O", 0.6801, 0.9794, 0.6948], ["Ti", 0.7336, 0.1917, 0.7286], ["N", 0.097, 0.4889, 0.9064], ["N", 0.2904, 0.3241, 0.8024], ["Ti", 0.429, 0.1587, 0.9329], ["O", 0.1012, 0.7451, 0.9123], ["O", 0.8777, 0.6999, 0.956], ["N", 0.4334, 0.1429, 0.8265], ["Ti", 0.9981, 0.5605, 0.9261], ["O", 0.1032, 0.6245, 0.8518], ["Ti", 0.6505, 0.463, 0.6644], ["O", 0.1825, 0.5784, 0.7935], ["Ti", 0.0334, 0.8503, 0.938], ["O", 0.8205, 0.1463, 0.9575], ["Ti", 0.1317, 0.0854, 0.8891], ["O", 0.0993, 0.0701, 0.8509], ["Ti", 0.1392, 0.3104, 0.7784], ["O", 0.0459, 0.555, 0.65], ["N", 0.8107, 0.4802, 0.9167], ["O", 0.5044, 0.71, 0.7695], ["O", 0.981, 0.9957, 0.645], ["N", 0.6478, 0.8638, 0.8718], ["O", 0.6287, 0.3771, 0.8619], ["Ti", 0.3787, 0.4183, 0.6854], ["N", 0.6783, 0.558, 0.7575], ["O", 0.6063, 0.8746, 0.9334], ["N", 0.5382, 0.3514, 0.9164], ["N", 0.4888, 0.0012, 0.6503], ["O", 0.3473, 0.6683, 0.6457], ["O", 0.3264, 0.9036, 0.8628], ["Ti", 0.4477, 0.9672, 0.8307], ["Ti", 0.6885, 0.3263, 0.8941], ["Ti", 0.9923, 0.1547, 0.9429], ["O", 0.8205, 0.288, 0.8751], ["O", 0.4997, 0.5944, 0.8663], ["O", 0.8616, 0.86, 0.7678], ["Ti", 0.22, 0.6085, 0.6752], ["O", 0.9963, 0.0013, 0.9599], ["Ti", 0.2265, 0.741, 0.8811], ["N", 0.0311, 0.1872, 0.9035], ["O", 0.1295, 0.9065, 0.7385], ["O", 0.6613, 0.6527, 0.8149], ["Ti", 0.7712, 0.464, 0.7733], ["Ti", 0.5291, 0.876, 0.6707], ["O", 0.3628, 0.2067, 0.9634], ["Ti", 0.084, 0.274, 0.7167], ["Ti", 0.2134, 0.8357, 0.7131], ["Ti", 0.0169, 0.0243, 0.7781], ["O", 0.7759, 0.5166, 0.697], ["N", 0.6517, 0.1076, 0.8253], ["Ti", 0.1902, 0.256, 0.8385], ["Nb", 0.0052, 0.3254, 0.8806], ["O", 0.7081, 0.897, 0.8071], ["N", 0.9826, 0.1564, 0.7984], ["Ti", 0.6794, 0.5227, 0.934], ["Ti", 0.3694, 0.7361, 0.7885], ["O", 0.4946, 0.5189, 0.7122], ["Ti", 0.1426, 0.1382, 0.6649], ["Ti", 0.1134, 0.5709, 0.7467], ["O", 0.6363, 0.3129, 0.6457], ["Ti", 0.5727, 0.4007, 0.7304], ["Ti", 0.5883, 0.7554, 0.8397], ["Ti", 0.2224, 0.4833, 0.9366], ["N", 0.7051, 0.3389, 0.7436], ["O", 0.7251, 0.0956, 0.7624], ["O", 0.8426, 0.1639, 0.6467], ["O", 0.3496, 0.4634, 0.916], ["N", 0.1325, 0.315, 0.9595], ["O", 0.9622, 0.5581, 0.7631], ["O", 0.5035, 0.4896, 0.6492], ["N", 0.1445, 0.4176, 0.7466], ["O", 0.025, 0.52, 0.9621], ["O", 0.3637, 0.7204, 0.8962], ["Nb", 0.6275, 0.2719, 0.8281], ["N", 0.2421, 0.2376, 0.7006], ["O", 0.3643, 0.9111, 0.7933], ["O", 0.3237, 0.6291, 0.9601], ["O", 0.5075, 0.3261, 0.6898], ["O", 0.9078, 0.2688, 0.7146], ["O", 0.5979, 0.153, 0.7004], ["O", 0.5891, 0.1402, 0.9082], ["O", 0.231, 0.467, 0.6908], ["O", 0.3083, 0.293, 0.8708], ["O", 0.2763, 0.0796, 0.9099], ["O", 0.0636, 0.7544, 0.8038], ["Ti", 0.8225, 0.0205, 0.6678], ["O", 0.1719, 0.8874, 0.9628], ["Ti", 0.5492, 0.7493, 0.9004], ["Ti", 0.7705, 0.0744, 0.7995], ["N", 0.5084, 0.0566, 0.9594], ["O", 0.3422, 0.7806, 0.6923], ["O", 0.0006, 0.9229, 0.9051], ["O", 0.5927, 0.3496, 0.795], ["N", 0.4369, 0.777, 0.8254], ["Ti", 0.6363, 0.0491, 0.9362], ["Nb", 0.9444, 0.6263, 0.6761], ["Nb", 0.6755, 0.7121, 0.7778], ["O", 0.9877, 0.1013, 0.6915], ["O", 0.3243, 0.0289, 0.7032], ["O", 0.8491, 0.4415, 0.8124], ["N", 0.2053, 0.0483, 0.7828], ["N", 0.8217, 0.6193, 0.6465], ["N", 0.0976, 0.3526, 0.8461], ["Ti", 0.4706, 0.1329, 0.6751], ["O", 0.0697, 0.8116, 0.6825], ["N", 0.0968, 0.1637, 0.7484], ["Ti", 0.1878, 0.8668, 0.7766], ["O", 0.3044, 0.1305, 0.6483], ["Ti", 0.4558, 0.4408, 0.8894], ["Ti", 0.2477, 0.1201, 0.7336], ["Ti", 0.3807, 0.2233, 0.7923], ["N", 0.4137, 0.2536, 0.7499], ["N", 0.2501, 0.7651, 0.7491], ["O", 0.0867, 0.6098, 0.706], ["O", 0.6326, 0.4731, 0.9735]]}, "definitions": "The barrier for holes is the channel's valence edge less the insulator's, and that for electrons is the insulator's conduction edge less the channel's. By our own rule, the glass's valence edge passes over one filled level for every 20 anions, which in oxides usually puts it 0.2 to 0.7 eV under the highest, and with nitrogen can put it further. Its conduction edge passes over up to as many empty levels that are spread over fewer than ten atoms.", "run_times": ["r²SCAN and HSE06 on the channel's crystal (4 atoms): 11 s on 16 vCPUs (Intel Xeon).", "melt, quench and vibrations of the glass with PET-MAD, 6 runs (106 atoms): 1,038 to 2,767 s each on 4 vCPUs (AMD EPYC, Intel Xeon).", "r²SCAN relaxation of the glass in the DFT code, 6 runs (106 atoms): 136 to 566 s each on 16 vCPUs (AMD EPYC, Intel Xeon).", "levels of the glass in the DFT code, once with HSE06 and twice with dielectric-dependent PBE0, 6 runs (106 atoms): 276 to 607 s each on 16 vCPUs (AMD EPYC, Intel Xeon).", "melt and quench of the insulator on the channel with PET-MAD, 10 runs (287 atoms): 681 to 1,826 s each on 16 vCPUs (AMD EPYC, Intel Xeon).", "r²SCAN relaxation of the stack in the DFT code, 10 runs (377 atoms): 422 to 1,109 s each on 16 vCPUs (AMD EPYC, Intel Xeon)."]}